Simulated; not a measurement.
{"property": "binding of a point defect to a dislocation", "host": "Si", "host_structure": "diamond-cubic", "dislocation": "perfect 60° dislocation", "burgers_vector": "1/2⟨110⟩, 3.85 Å long", "line": "⟨110⟩", "glide_plane": "{111}", "form": "glide set, with a 5/7 ring and its core atoms paired along the line (rings as seen along the line)", "defect": "interstitial B", "series": ["Interstitials at the perfect 60° dislocation (glide set) in Si, by defect", "Interstitial B at the dislocations of Si, by dislocation", "Interstitial B at the perfect 60° dislocation (glide set) in diamond-cubic elements, by host"], "definition": "The defect's energy in the perfect crystal less that at its best place found at the core, each over the same cell without it, so that a positive value means attraction. The defect is defined by the atoms added and removed, and may take any shape. The main value has the Fermi level at the middle of each method's own gap, and on each side the charge that HSE06 makes stable there, among those found. The cores' own bands keep their filling.", "cell": "A periodic cell of 576 atoms, 15.4 Å long along the line, has two straight dislocations of opposite sign. Each lies 18 Å from the nearest other, and the cell was strained to cancel its mean stress, except along the line. They were begun undissociated, and the cell is too small for widely split partials. One dislocation takes the defect.", "method": "Plane-wave PAW DFT in our DFT code, at 0 K, with no vibrations or spin–orbit coupling. Every run has a cutoff of 330 eV (the middle of its fade, and below the program's default for many elements) and Gaussian smearing of 0.01 eV. r²SCAN relaxed the structures, at its own lattice. The values in HSE06 and a dielectric-dependent r²SCAN hybrid (8.5% exact exchange, which is 1/ε∞ in r²SCAN) are single points on those. Each supercell's energy follows our DFT code's search for lower electronic states, magnetic ones included. The reference is a perfect supercell of 576 atoms with the same length along the line. Forces are under 0.02 eV/Å, at the k-point (¼, ¼, ¼). Charged cells have Kumagai and Oba's correction, with r²SCAN's static permittivity (a mean of 11.7), and the two cells are aligned by the potential at the atoms farthest from the cores. A charge counts only where our own test finds its carriers bound to the defect, and not spread through the cell or along a core. A carrier that only a hybrid's own relaxation would trap is missed.", "search": "At the core the learned potential PET-MAD made 96 relaxations, from unlike hollows and other places and from random leaps. At each charge of the main search another learned potential relaxed 76 starts. In 192 more in all, the interstitial had changed places with a near atom. DFT relaxed 24 structures: the lowest of those, and at other charges its own lowest. The perfect crystal was searched likewise, with 15 in DFT.", "known_errors": "This kind of calculation missed its small check against measurements. In Si, r²SCAN binds neutral O 44% and neutral B 90% more strongly than measured, and neutral Au 53% more weakly, though measurements average over sites. A weaker check of sites, mostly against images of nitride alloys, passed with 9 of 10: in eight cases in GaN, AlN and diamond (four from one experiment) r²SCAN puts the solute on the observed side of the core, as its size alone would, and in GaN it picks the dislocation that gathers more Al, but not the one that gathers more Mg. Binding energies in other hosts, and the charge levels, are unchecked. In 15 repeats, a cell with 1.8 times the atoms changed r²SCAN's binding by 0.025 eV (3%) on average, and by up to 0.08 eV (20%) for a charged dopant in GaAs. In 5, a longer line changed it by 0.016 eV (1%) on average. In 29 random cases, two searches from different seeds, one twice as wide and neither with exchanges of atoms, gave main values within 0.05 eV in 25. For a vacancy and an interstitial in SiC they differed by 0.6 and 0.7 eV (19 and 66%). In 6 cases the energy at some charge differed by over 0.1 eV, so the other charges and the levels are less sure. On 67 bindings in 14 semiconductors, r²SCAN in VASP differed by 0.024 eV (2%) on average, and at most by 0.18 eV (43%), for Cu in InP. That leaves out five in which VASP ended in another spin state, and those in which it gave no value. In 58 tests of r²SCAN, PBEsol and RPBE on small cells, these settings gave forces within 0.5% of those at 600 eV with the default cores.", "doubts": ["Some of these results are doubtful; see the notes after them."], "charge": {"at_the_core": -1, "in_the_perfect_crystal": 1}, "binding_energy_eV": {"r²SCAN": 2.3, "HSE06": 2.19, "dielectric-dependent r²SCAN hybrid": 2.33}, "agreement": "All find attraction. They span 0.14 eV, or 6% of their mean size.", "by_charge": {"+3": {"r²SCAN at the core": "leaves holes in a band", "r²SCAN in the perfect crystal": "leaves holes in a band"}, "+1": {"r²SCAN at the core": "4 Si at 1.91–2.15 Å, 0.0 μB, and metastable, as freeing carriers to a band gains 0.05 eV", "r²SCAN in the perfect crystal": "5 Si at 2.02–2.25 Å, 0.0 μB"}, "0": {"r²SCAN at the core": "4 Si at 1.98–2.06 Å, 1.0 μB", "r²SCAN in the perfect crystal": "4 Si at 1.98–2.13 Å, 1.0 μB", "binding_eV": {"r²SCAN": 2.54, "HSE06": 2.56}}, "−1": {"r²SCAN at the core": "4 Si at 1.98–2.05 Å, 0.0 μB", "r²SCAN in the perfect crystal": "4 Si at 1.94–2.09 Å, 0.0 μB", "binding_eV": {"r²SCAN": 2.8, "HSE06": 2.82}}, "−3": {"r²SCAN at the core": "leaves electrons in a band", "r²SCAN in the perfect crystal": "leaves electrons in a band"}}, "charge_levels": {"about": "Transitions between the charges that count, in eV above the perfect crystal's valence edge, so with no shallow, hydrogen-like ones. HSE06 has only the charges that r²SCAN makes stable, or nearly so, in or near its gap, at the core or in the crystal. The core's are given only within the window in which the clean core stays neutral, as judged by the clean array's bands and by opening a bond to trap two carriers.", "r²SCAN": {"crystal's_gap": 0.77, "in_the_perfect_crystal": {"+1/−1": 0.64}, "window": [0.21, 0.34], "at_the_core": "none found", "binding_eV_with_the_Fermi_level_at_the_window's_ends": [2.06, 2.21]}, "HSE06": {"crystal's_gap": 1.15, "in_the_perfect_crystal": {"+1/−1": 0.89}, "window": [0.23, 0.73], "at_the_core": {"0/−1": 0.54}, "binding_eV_with_the_Fermi_level_at_the_window's_ends": [1.81, 2.49]}}, "by_place": {"about": "r²SCAN's binding at each unlike place that it relaxed, with the charge +1 there and in the perfect crystal. It leaves out 4 where the defect didn't hold that charge or the other dislocation changed, which may be lower.", "columns": ["x from the core's middle (Å)", "y", "the clean site's volume (% over the crystal's)", "nearest atoms", "binding (eV)"], "rows": [[-1.9, -1.0, 2.9, "4 Si at 1.91–2.15 Å", 1.8], [1.7, -1.2, 3.8, "3 Si at 1.95–1.96 Å", 1.75], [2.2, 2.4, -2.0, "5 Si at 2.09–2.24 Å", 1.67], [-1.5, 0.6, 0.3, "5 Si at 2.03–2.18 Å", 1.56], [-4.2, 2.9, -3.5, "4 Si at 1.91–2.10 Å", 0.62]]}, "structures_in_r²SCAN": {"about": "Of the main states. Atoms are given in Å from the guest, with z along the line, and at the core y normal to {111}. The crystal's nearest neighbours are 2.36 Å apart. An interstitial's clean site is the six nearest atoms of the clean cell. A Löwdin charge depends on its basis, and suits only a comparison of the two places.", "clean_core": {"period_ang": 7.7, "in_7.70_ang_of_line": {"rings_of_3_4_5_or_7_atoms": {"5": 5, "7": 6}, "atoms_without_their_four_usual_neighbours": {}}, "shortest_and_longest_bonds_ang": {"Si–Si": [2.28, 2.54]}, "least_and_greatest_bond_angle_deg": [91, 138]}, "at_the_core": {"ang_from_the_core's_middle": 1.5, "side": "away from the extra half-plane (stretched)", "clean_site's_Voronoi_volume_percent_over_the_crystal's": 6.2, "electron's_potential_energy_at_the_clean_site_over_the_far_atoms'_eV": -0.15, "nearest_atoms": "4 Si at 1.98–2.05 Å", "host_atoms_that_moved_over_0.3_bonds": 3, "Lowdin_charge_e": -0.81, "moment_added_to_the_cell_muB": 0.0, "charge_correction_eV": 0.06, "atoms": ["B 0.00 0.00 0.00", "Si 0.13 0.86 -1.78", "Si 1.44 1.36 0.37", "Si 0.44 -1.97 0.14", "Si -1.33 1.00 1.20", "Si -1.80 -2.91 -0.02", "Si -0.17 1.41 3.16", "Si 1.04 3.33 -0.94", "Si -1.81 1.46 -2.95", "Si 1.77 -2.91 -1.64", "Si 1.44 0.09 -3.50", "Si -3.49 0.19 1.58", "Si 1.75 -2.82 2.06", "Si 3.77 1.10 0.38", "Si -1.96 3.32 1.07", "Si -3.03 -2.15 1.86", "Si -3.01 -2.11 -2.00"]}, "in_the_perfect_crystal": {"nearest_atoms": "5 Si at 2.02–2.25 Å", "host_atoms_that_moved_over_0.3_bonds": 1, "Lowdin_charge_e": -0.68, "moment_added_to_the_cell_muB": 0.0, "charge_correction_eV": 0.07, "atoms": ["B 0.00 0.00 0.00", "Si 0.00 -2.02 0.00", "Si 0.00 2.10 0.00", "Si -2.13 -0.69 0.00", "Si 1.07 -0.70 1.85", "Si 1.07 -0.69 -1.85", "Si -1.09 3.04 1.89", "Si -1.09 3.04 -1.90", "Si 2.19 3.04 0.00", "Si -3.32 -0.03 1.94", "Si 3.34 -0.03 1.90", "Si -3.32 -0.03 -1.94", "Si 3.34 -0.03 -1.90", "Si -0.02 -0.03 3.85", "Si -0.02 -0.03 -3.85", "Si 1.12 -3.16 1.94", "Si 1.12 -3.16 -1.94", "Si -2.24 -3.16 0.00"]}}, "notes_on_the_results": {"doubts": ["In r²SCAN the clean cell would itself take up charge at that Fermi level, so the neutral line isn't the true reference there."]}, "run_times": ["r²SCAN relaxation of the host alone in the dipole's cell, with a search for lower electronic states, in our DFT code (576 atoms): 521 s on 32 vCPUs (Intel Xeon).", "a search of a defect's sites and shapes, with the learned potential PET-MAD, 2 runs (576 atoms): 284 to 449 s each on 16 vCPUs (AMD EPYC, Intel Xeon).", "r²SCAN relaxation of the defect in the dipole's cell, with a search for lower electronic states, in our DFT code, 24 runs (577 atoms): 28 to 162 s each on one H100.", "relaxations with a learned potential, and not DFT, 15 runs (577 atoms): 8 to 29 s each on one shared H100.", "r²SCAN relaxation of the host after the guest has left, in the dipole's cell, with a search for lower electronic states, in our DFT code, 6 runs (576 atoms): 28 to 37 s each on one H100.", "HSE06 single point of the defect in the dipole's cell, with a search for lower electronic states, in our DFT code, 3 runs (577 atoms): 47 to 56 s each on one H100.", "HSE06 single point of the host alone in the dipole's cell, with a search for lower electronic states, in our DFT code (576 atoms): 46 s on one H200.", "r²SCAN relaxation of carriers that the clean core traps, in the dipole's cell, with a search for lower electronic states, in our DFT code, 2 runs (576 atoms): 480 to 506 s each on 32 vCPUs (AMD EPYC).", "dielectric-dependent r²SCAN hybrid single point of the defect in the dipole's cell, with a search for lower electronic states, in our DFT code (577 atoms): 62 s on one H100.", "dielectric-dependent r²SCAN hybrid single point of the host alone in the dipole's cell, with a search for lower electronic states, in our DFT code (576 atoms): 60 s on one H200.", "r²SCAN relaxation of the host alone in the perfect supercell, with a search for lower electronic states, in our DFT code (576 atoms): 321 s on 32 vCPUs (AMD EPYC).", "r²SCAN relaxation of the defect in the perfect supercell, with a search for lower electronic states, in our DFT code, 14 runs (577 atoms): 323 to 1,119 s each on 32 vCPUs (AMD EPYC).", "r²SCAN relaxation of the defect in the perfect supercell, with a search for lower electronic states, in our DFT code (577 atoms): 64 s on one H100.", "HSE06 single point of the defect in the perfect supercell, with a search for lower electronic states, in our DFT code (577 atoms): 44 s on one H200.", "HSE06 single point of the host alone in the perfect supercell, with a search for lower electronic states, in our DFT code (576 atoms): 47 s on one H100.", "HSE06 single point of the defect in the perfect supercell, with a search for lower electronic states, in our DFT code, 2 runs (577 atoms): 51 to 52 s each on one H100.", "dielectric-dependent r²SCAN hybrid single point of the defect in the perfect supercell, with a search for lower electronic states, in our DFT code (577 atoms): 55 s on one H200.", "dielectric-dependent r²SCAN hybrid single point of the host alone in the perfect supercell, with a search for lower electronic states, in our DFT code (576 atoms): 56 s on one H200."]}